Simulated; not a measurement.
{"formula": "ReSbO2F8", "space_group": "P2_1/c", "property": "Bader charges", "method": {"name": "r²SCAN+rVV10, with Bader's analysis of the density", "program": "our DFT code", "known_error": "In our tests on over 100 crystals, our DFT code's and VASP's mean charges of an element differed by 0.01 e in the median, and by about 0.3 e at most, in perchlorates, where our DFT code's match a calculation with all the electrons."}, "notes": ["Sites are numbered by element in the order of the structure's list, and are given only where an element's atoms differ by 0.05 e or more.", "A Bader charge is not an oxidation state: in a salt it's usually smaller, and in an alloy it also counts how the atoms share the space.", "Our own script averages the atoms' charges, and gives any maximum of the density on a bond between two like atoms of a non-metal or metalloid to those atoms.", "The values leave out spin–orbit coupling.", "The remaining notes are on the crystal's structure and ground state.", "The gap of a halide in r²SCAN+rVV10 is typically 25 to 35% too narrow, by our tests.", "With spin–orbit coupling a gap in r²SCAN+rVV10 is usually too narrow, so it needn't be nearer the real one than the gap without."], "caution": "The crystal's structure or ground state is in some doubt; see the notes after the results.", "structure": {"cell": {"a": 5.381, "b": 9.828, "c": 12.242, "beta": 98.64}, "sites": [["Re", "4e", 0.3441, 0.2387, 0.2227], ["Sb", "2a", 0, 0, 0], ["Sb", "2c", 0, 0, 0.5], ["O", "4e", 0.4121, 0.1731, 0.8395], ["O", "4e", 0.4979, 0.0926, 0.2503], ["F", "4e", 0.0237, 0.1852, 0.2352], ["F", "4e", 0.0803, 0.5804, 0.6396], ["F", "4e", 0.1101, 0.0949, 0.6413], ["F", "4e", 0.1912, 0.6516, 0.0509], ["F", "4e", 0.2013, 0.1603, 0.0552], ["F", "4e", 0.2711, 0.0729, 0.4407], ["F", "4e", 0.2829, 0.5786, 0.4551], ["F", "4e", 0.4472, 0.6784, 0.861]], "relaxed_in": "r²SCAN+rVV10", "starting_structure": "a measured one from the Crystallography Open Database"}, "values": {"mean_charges_e": {"Re": 3.15, "Sb": 3.39, "O": -0.64, "F": -0.66}, "charges_of_unlike_sites_e": {"F1": -0.56, "F2": -0.69, "F3": -0.73, "F4": -0.68, "F5": -0.73, "F6": -0.69, "F7": -0.68, "F8": -0.54}, "mean_basin_volumes_Å3": {"Re": 9.3, "Sb": 8.2, "O": 14.9, "F": 14.1}}, "ground_state": {"method": "r²SCAN+rVV10", "program": "our DFT code", "energy_above_hull_meV_per_atom": 0, "magnetic_order": "none"}, "notes_on_the_results": {"notes": ["The remaining notes are on the crystal's structure and ground state.", "Its volume ends 5% smaller than in the measured structure from which it began. The calculation leaves out thermal and zero-point expansion.", "The ground state's band edges weren't searched for again with spin–orbit coupling, so its gap with that may be too wide."]}, "run_times": {"this_property": ["Our DFT code, r²SCAN+rVV10 single point with Bader charges (48 atoms, 72 k-points): 41 s on 16 vCPUs (AMD EPYC)."]}}